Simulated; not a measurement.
{"formula": "Co2RuAl3", "space_group": "P4/mmm", "property": "magnetic moments under pressure", "method": {"name": "r²SCAN, from cells of slightly less and more volume with the shape and atoms relaxed, at 0 K", "program": "dft", "known_error": "In our tests of r²SCAN on three strongly magnetic metals, the net moment's fall with pressure was within 12% of the measured one in two of them, but three times too small in YFe₂, and in 29 crystals whose d ln m/d ln V was 1 or more, another meta-GGA found no magnetic order in half, and typically differed by a factor of two in the rest."}, "notes": ["The remaining notes are on the crystal's structure and ground state.", "r²SCAN puts the magnetic metals Cr, Fe and Co too low in energy beside many of their compounds, so one that has been made can seem unstable, most of all where that element is among its competing phases."], "caution": "The crystal's structure or ground state is in some doubt; see the notes after the results.", "values": {"log_moment_slope_with_log_volume": 6.24, "hydrostatic_bulk_modulus_GPa": 182}, "structure": {"cell": {"a": 2.901, "c": 8.615}, "sites": [["Co", "2g", 0, 0, 0.3399], ["Ru", "1a", 0, 0, 0], ["Al", "1d", 0.5, 0.5, 0.5], ["Al", "2h", 0.5, 0.5, 0.1745]], "relaxed_in": "r²SCAN", "starting_structure": "a calculated one from the Alexandria database"}, "ground_state": {"method": "r²SCAN", "program": "dft", "energy_above_hull_meV_per_atom": 20, "magnetic_order": "antiferromagnetic"}, "notes_on_the_results": {"notes": ["With 2% less and more volume (steps of 0.02 in ln V), and the shape and atoms relaxed, in the same magnetic order, the pressure changes by +3.83 and −3.46 GPa, which is a bulk modulus of 182 GPa. Each 1% of volume changes a by 0.37% and c by 0.27%.", "The integral of the spin density's size, which is 0.25 μB per atom, changes by −12.32% when squeezed and by +12.64% when stretched, so d ln m/d ln V is 6.24.", "The remaining notes are on the crystal's structure and ground state.", "DFT often gives a metal weak moments that the real one lacks, so this one's may not be real.", "In its magnetic order, a distortion strains the crystal by up to 0.8%, which is averaged out in the structure that is given."]}, "run_times": {"this_property": ["r²SCAN relaxation in a fixed cell, 6 runs (12 atoms, 576 k-points, spin-polarised): from 16 s (1 step) to 30 s (4 steps) on 16 vCPUs (AMD EPYC), summing to 2.2 min."]}}